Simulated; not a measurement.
{"formula": "Pb3Bi(PO4)3", "space_group": "Cc", "property": "the band gap in LAK, TASK, mTASK or HLE17, semilocal stand-ins for a hybrid", "method": {"name": "a meta-GGA made for gaps, starting from the crystal as relaxed in r²SCAN", "program": "VASP 6.6.1", "settings": {"functional": "TASK"}, "run_in": "TASK", "in_general": "Each meta-GGA is self-consistent on the ground state's structure and magnetic order, without spin–orbit coupling. Against measured gaps, our mean signed errors for s–p semiconductors and for insulators over 4.5 eV were: TASK +0.1 and −0.5 eV, mTASK +0.4 and +0.5, LAK −0.2 and −2.4, HLE17 −0.3 and −1.7, and r²SCAN −0.6 and −2.5. All were low for oxides with empty d shells, and TASK averaged −0.7 in oxides and fluorides. VASP gives the levels, and our own scripts find the band edges. Any check in GPAW calls Libxc through a wrapper of our own for LAK and HLE17, and makes some of its PAW files afresh.", "caveats": ["With Tl, Pb or Bi, TASK's gaps lay 0.9 eV over the measured ones on average in our 15 tests, partly for want of spin–orbit coupling.", "The real crystal is cubic, with Pb and Bi mixed on one site. This is an ordered model of it."]}, "notes": ["With Tl, Pb or Bi, TASK's gaps lay 0.9 eV over the measured ones on average in our 15 tests, partly for want of spin–orbit coupling."], "structure": {"cell": {"a": 10.427, "b": 14.722, "c": 9.016, "beta": 125.27}, "sites": [["Pb", "4a", 0, 0.0046, 0], ["Pb", "4a", 0.0809, 0.4289, 0.8598], ["Pb", "4a", 0.108, 0.2524, 0.2051], ["Bi", "4a", 0.3319, 0.168, 0.8545], ["P", "4a", 0.2502, 0.3702, 0.6072], ["P", "4a", 0.3135, 0.0618, 0.4823], ["P", "4a", 0.4455, 0.31, 0.2252], ["O", "4a", 0.0451, 0.1255, 0.6933], ["O", "4a", 0.079, 0.3448, 0.4468], ["O", "4a", 0.1569, 0.0768, 0.2985], ["O", "4a", 0.2546, 0.4041, 0.7708], ["O", "4a", 0.2697, 0.3339, 0.0995], ["O", "4a", 0.2885, 0.073, 0.6358], ["O", "4a", 0.305, 0.4453, 0.5376], ["O", "4a", 0.3518, 0.2837, 0.6595], ["O", "4a", 0.3727, 0.0374, -0.0003], ["O", "4a", 0.44, 0.127, 0.5103], ["O", "4a", 0.4686, 0.2116, 0.1837], ["O", "4a", 0.501, 0.3197, 0.4239]], "relaxed_in": "r²SCAN", "starting_structure": "a calculated one from the Materials Project"}, "values": {"band_gap_in_TASK_in_eV": 5.42, "excess_of_the_least_direct_gap_over_the_band_gap_in_TASK_in_eV": 0.06}, "notes_on_the_results": {"notes": ["Band gap in TASK, by VASP, on the structure that r²SCAN gave: 5.42 eV, indirect, from the zone-boundary point k = (1, 0, −0.5) to a point near k = (0.17, 0.42, 0.11). The least direct gap is 5.47 eV, at a point near k = (0.87, 0, −0.44). Here k is in the reciprocal axes of the conventional cell.", "Band gap in r²SCAN itself, by our DFT code in the ground state: 4.29 eV, indirect, from the zone-boundary point k = (1, 0, −0.5) to a point near k = (0.08, 0.5, 0.17)."]}, "run_times": {"this_calculation": ["VASP, TASK ground state and band-edge search (38 atoms, 3×3×3 k-mesh): 81 min on 16 vCPUs (AMD EPYC)."]}}